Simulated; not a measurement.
{"formula": "HgGa2S4", "space_group": "I-4", "property": "a U for most anions' p and metals' d shells, and the gap", "method": {"name": "ACBN0, starting from the crystal as relaxed in r²SCAN", "program": "Octopus 16.4; Quantum ESPRESSO 7.5", "run_in": "PBEsol+U by ACBN0", "as_run": ["Octopus calculated a U, less its J, for each shell below, from its own orbitals and occupations by ACBN0, self-consistently in PBEsol, without spin or spin–orbit coupling and with no atom moved."], "by_quantity": ["band gap: PBEsol with ACBN0's U's"], "in_general": "ACBN0 gives most anions' p shells and most metals' filled or filling d shells a U, from their Hartree–Fock energy, self-consistently in PBEsol without spin–orbit coupling. Its orbitals aren't orthogonalised, which can change gaps by 1 eV. A magnet starts from its ground state's order, and its orbitals' states aren't searched. On 67 crystals, four magnetic, our tests missed measured gaps by 0.5 eV on average, and by up to 2.4. Octopus calculates the U's and the bands, and Quantum ESPRESSO checks the gap with the same U's. Our own scripts read the gaps from them."}, "notes": ["Octopus calculated a U, less its J, for each shell below, from its own orbitals and occupations by ACBN0, self-consistently in PBEsol, without spin or spin–orbit coupling and with no atom moved.", "The band edges were sought on the k-mesh, and at the ground state's own edges and nearest valleys."], "structure": {"cell": {"a": 5.588, "c": 10.26}, "sites": [["Hg", "2a", 0, 0, 0], ["Ga", "2b", 0, 0, 0.5], ["Ga", "2c", 0, 0.5, 0.25], ["S", "8g", 0.2306, 0.2269, 0.6365]], "relaxed_in": "r²SCAN", "starting_structure": "a measured one from the Crystallography Open Database"}, "values": {"band_gap_by_ACBN0_in_eV": 2.46, "mean_U_of_the_most_electronegative_anion's_p_shell_by_ACBN0_in_eV": 4.1}, "notes_on_the_results": {"notes": ["Hubbard U: Ga1 3d 19.87, Ga2 3d 19.86, Hg 5d 6.72 and S 3p 4.10 eV. No other shell gets one. A state counts towards a U by its share on that shell, so the U is smaller, often by half, where the shell's band mixes with another.", "Band gap: those U's give 2.46 eV (Quantum ESPRESSO, which checks it, gives 2.49 eV). It is direct. In plain PBEsol, on the same structure, the gap is 1.55 eV."]}, "run_times": {"this_calculation": ["Octopus, PBEsol ACBN0 self-consistent DFT+U ground state with a second run without U (7 atoms, 4×4×4 k-mesh, 38×34×38 real-space grid): 12 min on 16 vCPUs (Intel Xeon)."]}}